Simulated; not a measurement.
{"formula": "CaSeO4", "space_group": "P2_1/c", "property": "Seebeck coefficient against doping and temperature", "of": {"carriers": "electrons"}, "method": {"name": "Boltzmann equation at a constant relaxation time, on HSE06's bands with spin–orbit coupling, as our own script fitted them to its levels and r²SCAN's", "program": "The DFT code and BoltzTraP2 26.3.1", "known_error": "In our only tests with gaps over 1 eV in r²SCAN, on three oxides and TiCoSb, whose gaps reach 2.2 eV, it fell short of all 14 measured coefficients, typically by a third."}, "notes": ["BoltzTraP2 interpolated the bands from 149 k-points that symmetry leaves distinct, and misses further points near the edges by about 1 meV.", "Each mass is that of one parabolic band with as many electrons and the same conductivity or Seebeck coefficient.", "The values without an axis are for grains of all orientations side by side. In so low a symmetry the axes are the conductivity's principal ones, which are found anew at each doping and temperature.", "While one sign of carrier conducts, the coefficient depends on how the relaxation time changes with energy, and not on its length. The second set of values has scattering in proportion to the density of states, which in doped crystals missed measurements by more, nearly always falling short, and sometimes had the wrong sign.", "The highest power factor is sought among the dopings of 10¹⁷ to 10²¹ per cm³ that give the coefficient the carriers' own sign, and leave the Fermi level within 0.5 eV of the gap.", "Doping only moves the Fermi level in the static crystal's bands, which is crude at 10²¹ per cm³. Phonon drag and polarons are left out, and whether the crystal can be so doped or so heated isn't calculated.", "The remaining notes are on the crystal's structure and ground state.", "A real form can lie above another if it is made at high pressure or temperature. DFT can also misrank two forms, as r²SCAN puts rutile above anatase, and hcp Co above bcc.", "The gap in r²SCAN is typically 20 to 30% too narrow, by our tests."], "caution": "Some of these results are doubtful; see the notes after them.", "values": {"net_doping_per_cm3": [1e+18, 1e+19, 1e+20, 1e+21], "seebeck_coefficient_microvolt_per_K": {"300 K": [-409, -218, -72, null], "600 K": [-501, -305, -130, null], "900 K": [-555, -358, -174, null]}, "seebeck_coefficient_with_scattering_by_density_of_states_microvolt_per_K": {"300 K": [-359, -173, -45, null], "600 K": [-449, -255, -89, null], "900 K": [-501, -305, -124, null]}, "seebeck_coefficient_by_axis_microvolt_per_K": {"best conducting": {"300 K": [-410, -218, -72, null], "600 K": [-501, -305, -130, null], "900 K": [-555, -358, -174, null]}, "second": {"300 K": [-409, -218, -73, null], "600 K": [-501, -306, -130, null], "900 K": [-555, -358, -173, null]}, "third": {"300 K": [-409, -218, -72, null], "600 K": [-501, -305, -130, null], "900 K": [-555, -358, -174, null]}}, "conductivity_over_relaxation_time_1e18_per_ohm_m_s": {"300 K": [0.053, 0.52, 4.9, null], "600 K": [0.05, 0.5, 4.8, null], "900 K": [0.048, 0.48, 4.6, null]}, "conductivity_over_relaxation_time_by_axis_1e18_per_ohm_m_s": {"best conducting": {"300 K": [0.055, 0.55, 5.2, null], "600 K": [0.053, 0.52, 5.0, null], "900 K": [0.05, 0.5, 4.8, null]}, "second": {"300 K": [0.053, 0.53, 5.0, null], "600 K": [0.051, 0.5, 4.8, null], "900 K": [0.048, 0.48, 4.6, null]}, "third": {"300 K": [0.049, 0.49, 4.6, null], "600 K": [0.047, 0.47, 4.5, null], "900 K": [0.045, 0.45, 4.3, null]}}, "fermi_level_above_the_conduction_band_bottom_eV": {"300 K": [-0.06, 0.01, 0.14, null], "600 K": [-0.17, -0.05, 0.12, null], "900 K": [-0.31, -0.12, 0.09, null]}, "conductivity_mass_in_electron_masses": {"300 K": [0.54, 0.54, 0.57, null], "600 K": [0.56, 0.57, 0.59, null], "900 K": [0.59, 0.59, 0.62, null]}, "seebeck_mass_in_electron_masses": {"300 K": [0.52, 0.52, 0.54, null], "600 K": [0.53, 0.53, 0.54, null], "900 K": [0.54, 0.54, 0.55, null]}, "highest_power_factor_over_relaxation_time_1e10_W_per_m_K2_s": {"300 K": 3.0, "600 K": 8.1, "900 K": 14}, "doping_at_that_power_factor_per_cm3": {"300 K": 3e+19, "600 K": 9e+19, "900 K": 2e+20}, "seebeck_coefficient_at_that_power_factor_microvolt_per_K": {"300 K": -130, "600 K": -135, "900 K": -142}, "gap_of_these_bands_eV": 5.85}, "structure": {"cell": {"a": 6.691, "b": 7.088, "c": 8.316, "beta": 127.12}, "sites": [["Ca", "4e", 0.1876, 0.149, 0.2788], ["Se", "4e", 0.3107, 0.6621, 0.195], ["O", "4e", 0.1197, 0.6546, 0.607], ["O", "4e", 0.1772, 0.5008, 0.2438], ["O", "4e", 0.3432, 0.6018, 0.0208], ["O", "4e", 0.3993, 0.2095, 0.1131]], "relaxed_in": "r²SCAN", "starting_structure": "a calculated one from the Materials Project"}, "ground_state": {"method": "r²SCAN", "program": "dft", "energy_above_hull_meV_per_atom": 8, "magnetic_order": "none"}, "notes_on_the_results": {"notes": ["The bands are r²SCAN's, corrected by a fit to HSE06's own levels at 36 k-points. Near the edges the fit misses a point that is left out of it by about 2 meV, on average.", "The bands have a gap of 5.85 eV, against a gap of 4.54 eV in r²SCAN with spin–orbit coupling.", "Within 0.3 eV of their bottom, the conduction bands have minima at Γ (one valley).", "A null Seebeck coefficient at one doping is where the Fermi level would lie over 0.5 eV beyond the gap, which wasn't calculated.", "The remaining notes are on the crystal's structure and ground state.", "The crystal lies 8 meV per atom above another structure of this formula, one from the Materials Project in space group Cmce."]}, "run_times": {"this_property": ["r²SCAN+SOC single point with band energies, 5 runs (24 atoms, 36 k-points): from 17 s (bands at 6 k-points) to 39 s (bands at 44 k-points) on 16 vCPUs (AMD EPYC), summing to 2.6 min.", "Gaussian-process model of a hybrid's correction to the bands, 3 runs: 1 to 2 s each on 4 vCPUs (AMD EPYC), summing to 4 s.", "HSE06+SOC single point with band energies, 3 runs (24 atoms, 12 k-points, light settings): from 66 s (bands at 9 k-points) to 97 s (bands at 12 k-points) on 32 vCPUs (AMD EPYC), summing to 3.9 min.", "BoltzTraP2, band interpolation and Boltzmann transport (24 atoms, 18 bands, 149 irreducible k-points): 5 s on 4 vCPUs (AMD EPYC).", "BoltzTraP2, band interpolation and search for valleys (24 atoms, 18 bands, 149 irreducible k-points): 2 s on 4 vCPUs (AMD EPYC).", "Together these used 2.8 vCPU-hours."]}}